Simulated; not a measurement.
{"formula": "K3La3TiS8", "space_group": "R-3m", "property": "spin–orbit splittings at the band edges", "method": {"name": "r²SCAN with spin–orbit coupling", "program": "dft", "known_error": "In our tests on 11 semiconductors with no atom heavier than tellurium, r²SCAN's split-off energies were typically 5% under the measured ones (in Carrier and Wei, arXiv:cond-mat/0403409), while its gaps are usually too narrow, and its spin splittings have had only one test against measurement (Sakano et al., arXiv:1205.3005)."}, "notes": ["The bands, and so the gap, were made self-consistent with spin–orbit coupling, with no atom moved.", "The crystal has an inversion, which with time reversal keeps every level twofold, so no band's spins are split.", "The remaining notes are on the crystal's structure and ground state.", "The gap in r²SCAN+rVV10 is typically 20 to 30% too narrow, by our tests."], "caution": "Some of these results are doubtful; see the notes after them.", "structure": {"cell": {"a": 8.22, "c": 22.055}, "sites": [["K", "9d", 0.5, 0, 0.5], ["La", "9e", 0.5, 0, 0], ["Ti", "3a", 0, 0, 0], ["S", "6c", 0, 0, 0.2614], ["S", "18h", 0.146, 0.854, 0.0636]], "relaxed_in": "r²SCAN+rVV10", "starting_structure": "a calculated one from the Alexandria database"}, "values": {"r²SCAN_gap_without_the_coupling_eV": 1.81, "r²SCAN_gap_with_the_coupling_eV": 1.77, "valence_top_at": "Γ", "conduction_bottom_at": "Γ", "valence_spin_splitting_meV": 0, "valence_spin_splitting_coefficient_α_eV_Å": 0, "conduction_spin_splitting_meV": 0, "conduction_spin_splitting_coefficient_α_eV_Å": 0}, "ground_state": {"method": "r²SCAN+rVV10", "program": "dft", "energy_above_hull_meV_per_atom": 73, "magnetic_order": "none"}, "notes_on_the_results": {"notes": ["Without the coupling, the valence edge at Γ has three levels within 167 meV. With it, the second pair of levels there lies 60 meV lower than the first, and the third 206 meV lower. The closest fit to one threefold level has a split-off energy of 89 meV. That doesn't count as a value, since without the coupling another level lies only 82 meV beyond them, and may be among those pairs.", "Without the coupling, the conduction edge at Γ has three levels within 149 meV. With it, the second pair of levels there lies 142 meV higher than the first, and the third 156 meV higher. The closest fit to one threefold level has a split-off energy of 19 meV. That doesn't count as a value, since they may be unrelated f levels of La."]}, "run_times": {"this_property": ["r²SCAN single point, 2 runs (15 atoms): 10 s (25 k-points) and 16 s (108 k-points) on 4 vCPUs (Intel Xeon).", "r²SCAN single point with band energies (15 atoms, 25 k-points, bands at 35 k-points): 11 s on 16 vCPUs (Intel Xeon).", "r²SCAN single point with band energies (15 atoms, 25 k-points, bands at 3 k-points): 10 s on 4 vCPUs (Intel Xeon).", "r²SCAN+SOC single point with band energies (15 atoms, 25 k-points, with a search for the band edges over many further k-points): 18 s on 16 vCPUs (Intel Xeon).", "Together these used 10 vCPU-minutes."]}}